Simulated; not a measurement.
{"formula": "Tl3U3TiS8", "space_group": "R-3m", "property": "magnetic ground state among collinear orders", "method": {"name": "r²SCAN+rVV10", "program": "dft", "known_error": "On compounds of Ce, Yb and the actinides in our tests, it told rightly whether a magnet has a net moment or is an antiferromagnet in 29 of 41, and gave moments to 30 of 43 that have no magnetic order. Its competing phases and elements may have used any of our builds. Put on one zero, their energies agreed within 0.13 meV per atom in nine of ten, but about one magnetic run in fifty ended in another state."}, "notes": ["The moments are spins alone, and a site's is that within a sphere whose radius is about 0.4 of its atom's shortest bond.", "A label such as S1 counts that element's sites, in the structure's order.", "The values with spin–orbit coupling rest on a further run, with no atom moved and the spins started along c. All the others leave it out. A small change in an actinide's spin doesn't show that the coupling matters little.", "The polarisation is averaged over about 0.1 eV.", "A partly filled 5f shell has several states in r²SCAN, and a calculation can end in one that is up to 0.1 eV per atom above the lowest, with another gap and another ranking of the magnetic orders.", "The moments on uranium are the spins alone, without the orbital moment, which opposes the spin and is usually as large or larger. The real moments on uranium, and their order, may be quite different, or they may vanish.", "Without a U, r²SCAN+rVV10 can turn an insulating sulfide or selenide with moments into a metal, as r²SCAN did GaV₄S₈ in our tests, though most such metals had no gap in HSE06 either.", "r²SCAN+rVV10 can give a metal moments that are too large, or that the real one lacks, and can choose the wrong order."], "caution": "Some of these results are doubtful; see the notes after them.", "values": {"magnetic_order": "ferromagnetic", "kind_of_order_is_decided_in_this_method": false, "net_moment_μB_per_formula_unit": 9.0, "magnetisation_T": 0.26, "site_moments_μB": {"U": 2.26, "Ti": 1.03, "S1": -0.05, "S2": -0.05}, "spin_polarisation_at_fermi_level_percent": 100, "whole_band_gap_of_the_insulating_spin_eV": 2.37, "with_spin_orbit": {"sizes_of_spin_moments_μB": {"U": 2.11, "Ti": 1.06}, "net_spin_moment_μB_per_formula_unit": 8.63}, "without_it_on_the_same_k_points": {"sizes_of_spin_moments_μB": {"U": 2.26, "Ti": 1.03}, "net_spin_moment_μB_per_formula_unit": 9.0}, "list_of_orders": [{"order": "parallel spins", "energy_meV_per_magnetic_atom": 0}, {"order": "spins opposed in none of the U–U pairs at 3.94 Å, none of the Ti–U pairs at 3.94 Å and all of the U–U pairs at 7.84 Å", "energy_meV_per_magnetic_atom": 0.8}, {"order": "spins opposed in none of the U–U pairs at 3.94 Å, all of the Ti–U pairs at 3.94 Å and all of the U–U pairs at 7.84 Å (0.7 μB on Ti)", "energy_meV_per_magnetic_atom": 34}]}, "structure": {"cell": {"a": 7.889, "c": 22.496}, "sites": [["Tl", "9d", 0.5, 0, 0.5], ["U", "9e", 0.5, 0, 0], ["Ti", "3a", 0, 0, 0], ["S", "6c", 0, 0, 0.2656], ["S", "18h", 0.1577, 0.8423, 0.0635]], "relaxed_in": "r²SCAN+rVV10", "starting_structure": "a calculated one from the Alexandria database"}, "ground_state": {"method": "r²SCAN+rVV10", "program": "dft", "energy_above_hull_meV_per_atom": 67}, "notes_on_the_results": {"notes": ["By their coarse meshes of k-points, the list's energies can be several meV off.", "The magnetic order is undecided, since the lowest states are too close to rank with confidence. One of them has opposed spins and no net moment, and the values are for another.", "This is the lowest state found from 11 collinear starts. The list's distances and energies, per U or Ti atom, are from rougher runs with fewer k-points, on the structure relaxed from parallel spins. With the full k-points, and relaxed only where that promised a gain, the best other state lies 0.7 meV per U or Ti atom higher. The list leaves out further states, from +51 up.", "The Ti ions lie on a symmetry axis and, by a rough count from the net moment, may have their d level partly filled, and no run started from a Jahn–Teller distortion that alternates from ion to ion. So r²SCAN+rVV10 could have missed a gap that needs such a distortion, or an order of the orbitals or charges.", "It is a half-metal, with its gap in the minority spin. r²SCAN puts the filled 5f levels of uranium too high and the empty ones too low, which can close a gap, and then makes its magnetic order and spin polarisation unreliable."]}}